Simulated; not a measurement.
{"formula": "HfSnS3", "space_group": "Pnma", "property": "point defect", "of": {"defect": "Nb on Hf's site"}, "method": {"name": "r²SCAN+rVV10 supercell at one k-point, searched from several starting structures in PBEsol, corrected for its size, and set against HSE06's band edges", "program": "VASP 6.6.1, with our DFT code for the band edges and the permittivity, and pydefect 0.10.1 for the correction"}, "notes": ["Charges from +1 to −3 were calculated, in a supercell of 60 atoms whose images lie 9.9 Å apart. There, at one mean-value k-point, away from Γ, VASP relaxed 21 defect structures with PBEsol, and then, with r²SCAN+rVV10, the best at each charge that the defect held. A relaxation stops, often at its first step in the second functional, once it is predicted to gain under 4 meV more in the first or 8 meV in the second, and that gain is counted. One that runs out of steps may have up to 50 meV left. The size correction (after Kumagai and Oba) uses a static permittivity of 15 to 28 by axis.", "The remaining notes are on the crystal's structure and ground state.", "The gap in r²SCAN+rVV10 is typically 20 to 30% too narrow, by our tests."], "caution": "Some of these results are doubtful; see the notes after them.", "values": {"host_band_gap_eV": 1.67, "stable_charges": [1, 0, -1, -2], "transition_levels": [{"charges": "+1/0", "above_valence_band_eV": 0.84, "below_conduction_band_eV": 0.83}, {"charges": "0/-1", "above_valence_band_eV": 1.15, "below_conduction_band_eV": 0.52}, {"charges": "-1/-2", "above_valence_band_eV": 1.53, "below_conduction_band_eV": 0.14}], "formation_energy_with_fermi_level_at_valence_band_top_eV": {"+1": 0.13, "0": 0.96, "-1": 2.12, "-2": 3.65, "-3": 5.64}, "formation_energy_with_fermi_level_in_mid_gap_eV": 0.96, "growth_for_these_energies": {"favours_the_defect": "most", "chemical_potentials_from_elements_at_0_K_eV": {"Nb": -2.75, "Hf": -4.43}, "in_equilibrium_with": ["solid Sn₂S₃ from the Materials Project", "solid SnNb₃S₆ from the Materials Project"]}, "unpaired_electrons": {"+1": 0, "0": 1, "-1": 2, "-2": 3}, "capture_of_a_carrier": {"charge_before": 0, "captures": "hole", "zero_phonon_line_eV": 0.84, "relaxation_energy_eV": 0.27, "mean_phonon_energy_meV": 30, "huang_rhys_factor": 9.0, "classical_barrier_to_nonradiative_capture_eV": 0.29, "emission_peak_if_radiative_eV": 0.56, "emission_width_at_300_K_eV": 0.3}}, "structure": {"cell": {"a": 9.232, "b": 3.694, "c": 13.888}, "sites": [["Hf", "4c", 0.1604, 0.25, 0.0498], ["Sn", "4c", 0.0439, 0.25, 0.6712], ["S", "4c", 0.0142, 0.25, 0.8933], ["S", "4c", 0.1723, 0.25, 0.4942], ["S", "4c", 0.2691, 0.25, 0.2158]], "relaxed_in": "r²SCAN+rVV10", "starting_structure": "a measured one from the Crystallography Open Database"}, "ground_state": {"method": "r²SCAN+rVV10", "program": "our DFT code", "energy_above_hull_meV_per_atom": 0, "magnetic_order": "none"}, "notes_on_the_results": {"notes": ["Aligned by the mean electrostatic potential, HSE06's valence-band top lies 0.20 eV below r²SCAN+rVV10's, and its conduction-band bottom 0.21 eV above r²SCAN+rVV10's, whose gap is 1.26 eV with the supercell's settings. These values leave out spin–orbit coupling, which hardly changes the ground state's gap. Unless it is said below, a deep level stays put while those edges move, so its depth changes by that edge's shift.", "At a charge of +1, it has 6 S at 2.42 to 2.56 Å, where Hf had 6 S at 2.51 to 2.58 Å. At a charge of 0, with one unpaired electron and 81% of the atoms' spin on one Nb, it has 6 S at 2.43 to 2.58 Å, where Hf had 6 S at 2.51 to 2.58 Å. At a charge of −1, with two unpaired electrons and 82% of the atoms' spin on one Nb, it has 6 S at 2.52 to 2.63 Å, where Hf had 6 S at 2.51 to 2.58 Å. At a charge of −2, with three unpaired electrons and 76% of the atoms' spin on one Nb, it has 6 S at 2.55 to 2.63 Å, where Hf had 6 S at 2.51 to 2.58 Å.", "At a charge of 0 the defect can capture a hole from the valence-band top, which frees 0.84 eV. The atoms then move, by 2.3 amu^½ Å in mass-weighted distance, and give 0.27 eV to phonons, so the emission peaks at 0.56 eV. Of that relaxation, 0.11 eV is the correction for the cell's size, mostly for the ions' polarisation beyond it. The motion and its forces are only those within the cell. By the forces that set off that motion, the phonons' mean energy is 30 meV, and so the Huang–Rhys factor is 9.0. That makes the band 0.22 eV wide at half its height in the cold, and 0.30 eV at 300 K. The two states' parabolas cross 0.29 eV up, which is the classical barrier to capture without light. Any error in HSE06's gap passes into these energies. Stiff modes rule the phonons' mean energy, so the Huang–Rhys factor is a lower bound. In our tests in GaN, this method's emission peaks were 0.15 to 0.9 eV too low.", "Where Nb has a partly filled d or f shell, its levels are less sure, since r²SCAN misplaces such a shell. That near the conduction-band bottom, and at so high a charge, (−1/−2) may not lie in the gap at all, given the error of the correction for the cell's size.", "At a charge of −3, where it isn't stable, the last carriers may be the band's own, which only so small a cell holds near the defect. The level (−1/−2) lies inside r²SCAN's own conduction band, and would leave the gap if it moved with that edge to HSE06's. Each charge's spin was chosen at a k-point that splits degenerate levels, and in PBEsol unless another came close there, so a higher one may be the true one. Only the nearest neighbours are listed, so longer bonds may be left out."], "on_the_method": {"known_error": "Twenty donors' levels were 0.15 eV from measured ones on average, but the seven deeper than 0.1 eV were 0.4 off and the worst 1.4; formation energies were 0.5 eV off for Schottky and Frenkel pairs, nearly all in halides, and a like calculation of neutral oxygen vacancies was 0.8 eV off."}}, "run_times": {"this_property": ["Our DFT code, r²SCAN single point, 2 runs (20 atoms): 7 s (20 k-points) and 30 s (84 k-points) on 4 vCPUs (AMD EPYC).", "Our DFT code, r²SCAN single point with band energies, 2 runs (20 atoms, 20 k-points): 11 s (bands at 20 k-points) and 14 s (bands at 92 k-points) on 16 vCPUs (AMD EPYC).", "Our DFT code, HSE06 single point with band energies (20 atoms, 32 k-points, bands at 4 k-points): 3.8 min on 32 vCPUs (AMD EPYC).", "Our DFT code, r²SCAN single point with band energies (20 atoms, 48 k-points, bands at 4 k-points): 32 s on 4 vCPUs (AMD EPYC).", "Our DFT code, r²SCAN DFPT Γ-point phonons, permittivity and Born charges with their ground state (20 atoms, 60 k-points, further k-points of its own for the field's response): 3.5 min on 16 vCPUs (AMD EPYC).", "pydefect, finite-size charge corrections, 26 runs: 2 to 4 s each on 4 vCPUs (Intel Xeon), summing to 59 s.", "Its runs, timed or not, include those on the perfect crystal, and any on an element, but not those behind its hull of competing phases."]}}